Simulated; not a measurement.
{"formula": "C25H32N2O7", "space_group": "P1", "property": "Bader charges", "method": {"name": "r²SCAN+rVV10, with Bader's analysis of the density", "program": "our DFT code", "known_error": "In our tests on over 100 crystals, our DFT code's and VASP's mean charges of an element differed by 0.01 e in the median, and by about 0.3 e at most, in perchlorates, where our DFT code's match a calculation with all the electrons."}, "notes": ["Sites are numbered by element in the order of the structure's list, and are given only where an element's atoms differ by 0.05 e or more.", "A Bader charge is not an oxidation state: in a salt it's usually smaller, and in an alloy it also counts how the atoms share the space.", "Our own script averages the atoms' charges, and gives any maximum of the density on a bond between two like atoms of a non-metal or metalloid to those atoms.", "The remaining notes are on the crystal's structure and ground state.", "In a crystal of molecules, the gap in r²SCAN+rVV10 was typically 35 to 45% narrower than by G₀W₀ in our tests."], "structure": {"cell": {"a": 5.951, "b": 9.437, "c": 10.914, "alpha": 88.23, "beta": 74.24, "gamma": 77.4}, "sites": [["C", "1a", 0, 0, 0], ["C", "1a", 0.0095, 0.0626, 0.8684], ["C", "1a", 0.0316, 0.1254, 0.1894], ["C", "1a", 0.0454, 0.2751, 0.3649], ["C", "1a", 0.104, 0.6239, 0.9582], ["C", "1a", 0.2088, 0.4708, 0.9966], ["C", "1a", 0.233, 0.4178, 0.6711], ["C", "1a", 0.2613, 0.7946, 0.5684], ["C", "1a", 0.3002, 0.4757, 0.7803], ["C", "1a", 0.3166, 0.2508, 0.3282], ["C", "1a", 0.3044, 0.7428, 0.4446], ["C", "1a", 0.4313, 0.8542, 0.6023], ["C", "1a", 0.5164, 0.7505, 0.3529], ["C", "1a", 0.5586, 0.4922, 0.7436], ["C", "1a", 0.5555, 0.6925, 0.2206], ["C", "1a", 0.6017, 0.0743, 0.9756], ["C", "1a", 0.6411, 0.8638, 0.5109], ["C", "1a", 0.6838, 0.813, 0.3864], ["C", "1a", 0.7363, 0.8224, 0.9778], ["C", "1a", 0.7521, 0.9574, 0.04], ["C", "1a", 0.7736, 0.174, 0.9156], ["C", "1a", 0.8131, 0.2445, 0.0295], ["C", "1a", 0.8342, 0.6733, 0.0175], ["C", "1a", 0.9277, 0.4337, 0.3991], ["C", "1a", 0.952, 0.176, 0.4697], ["H", "1a", 0.0415, 0.0629, 0.4464], ["H", "1a", 0.0432, 0.4169, 0.6997], ["H", "1a", 0.0831, 0.4305, 0.0744], ["H", "1a", 0.1639, 0.1109, 0.832], ["H", "1a", 0.1525, 0.9198, 0.012], ["H", "1a", 0.0987, 0.7843, 0.6396], ["H", "1a", 0.1969, 0.7027, 0.9828], ["H", "1a", 0.1727, 0.6949, 0.4187], ["H", "1a", 0.2707, 0.4863, 0.589], ["H", "1a", 0.3376, 0.3074, 0.6452], ["H", "1a", 0.3757, 0.4673, 0.0216], ["H", "1a", 0.3713, 0.2829, 0.4091], ["H", "1a", 0.3803, 0.3176, 0.2483], ["H", "1a", 0.4009, 0.1366, 0.3047], ["H", "1a", 0.4046, 0.8893, 0.6997], ["H", "1a", 0.4315, 0.1335, 0.0363], ["H", "1a", 0.4402, 0.7684, 0.1729], ["H", "1a", 0.5048, 0.5871, 0.2232], ["H", "1a", 0.5794, 0.5784, 0.6753], ["H", "1a", 0.6116, 0.5207, 0.8262], ["H", "1a", 0.6768, 0.391, 0.6992], ["H", "1a", 0.6868, 0.955, 0.1434], ["H", "1a", 0.7086, 0.2521, 0.8515], ["H", "1a", 0.7469, 0.5942, 0.9886], ["H", "1a", 0.7744, 0.9094, 0.537], ["H", "1a", 0.7332, 0.4504, 0.4217], ["H", "1a", 0.7593, 0.1875, 0.4868], ["H", "1a", 0.8489, 0.8198, 0.3159], ["H", "1a", 0.9864, 0.2074, 0.5574], ["H", "1a", 0.9738, 0.4677, 0.482], ["H", "1a", 1.0019, 0.9837, 0.7996], ["H", "1a", 0.9857, 0.5023, 0.3196], ["O", "1a", 0.1402, 0.012, 0.2207], ["O", "1a", 0.1439, 0.613, 0.8243], ["O", "1a", 0.251, 0.3829, 0.885], ["O", "1a", 0.5514, 0.9953, 0.8777], ["O", "1a", 0.7239, 0.3657, 0.0747], ["O", "1a", 0.7998, 0.6761, 0.1511], ["O", "1a", 0.9669, 0.2531, 0.2498], ["N", "1a", 0.6257, 0.8448, 0.8914], ["N", "1a", 0.9646, 0.1336, 0.0759]], "relaxed_in": "r²SCAN+rVV10", "starting_structure": "a measured one from the Crystallography Open Database"}, "values": {"mean_charges_e": {"C": 0.32, "H": 0.04, "O": -1.09, "N": -0.95}, "charges_of_unlike_sites_e": {"C1": 0.34, "C2": 0.0, "C3": 2.14, "C4": 0.43, "C5": 0.53, "C6": 0.45, "C7": -0.02, "C8": -0.05, "C9": 1.0, "C10": -0.03, "C11": -0.05, "C12": -0.04, "C13": -0.03, "C14": -0.03, "C15": 0.49, "C16": 0.43, "C17": -0.05, "C18": -0.05, "C19": 0.65, "C20": 0.0, "C21": 0.0, "C22": 1.48, "C23": 0.56, "C24": -0.01, "C25": -0.02, "H1": 0.06, "H2": 0.03, "H3": 0.09, "H4": 0.07, "H5": 0.09, "H6": 0.06, "H7": 0.02, "H8": 0.04, "H9": 0.03, "H10": 0.02, "H11": 0.05, "H12": 0.02, "H13": 0.04, "H14": 0.04, "H15": 0.07, "H16": 0.05, "H17": 0.05, "H18": 0.05, "H19": 0.05, "H20": 0.02, "H21": 0.0, "H22": 0.07, "H23": 0.08, "H24": 0.07, "H25": 0.05, "H26": 0.02, "H27": 0.01, "H28": 0.07, "H29": 0.01, "H30": 0.02, "H31": 0.05, "H32": 0.04, "O1": -1.24, "O2": -1.1, "O3": -1.11, "O4": -0.71, "O5": -1.22, "O6": -1.12, "O7": -1.14, "N1": -0.65, "N2": -1.24}, "mean_basin_volumes_Å3": {"C": 8.4, "H": 6.7, "O": 14.6, "N": 13.7}}, "ground_state": {"method": "r²SCAN+rVV10", "program": "our DFT code", "energy_above_hull_meV_per_atom": 208, "magnetic_order": "none"}, "notes_on_the_results": {"notes": ["The basins leave out 3% of the cell, where the density is under 0.001 electrons per bohr³.", "The remaining notes are on the crystal's structure and ground state.", "Its volume ends 6% smaller than in the measured structure from which it began. The calculation leaves out thermal and zero-point expansion."]}, "run_times": {"this_property": ["Our DFT code, r²SCAN+rVV10 single point with Bader charges (66 atoms, 72 k-points): 36 s on 16 vCPUs (AMD EPYC)."]}}